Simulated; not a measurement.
{"series": "Loss of allyl from Al(allyl)Z2 as a radical, in the gas", "what_changes": "the ligand Z, which stays", "about": "These values are gathered from the members' own records, and the series may have further members that aren't given here. A pair of members is compared in the methods that have both. The methods disagree on it if two put it in opposite orders, each by more than any stated margin, and it's otherwise too close to tell if one is within that margin. Signs are counted likewise. A percentage is null where the mean size is within the margin. Agreement between methods doesn't show that they're right.", "quantities": [{"quantity": "the reaction's enthalpy at 298 K, in kJ/mol", "methods_and_checks": ["Single points, in Gaussian bases, on PBE0-D3(BJ) structures, with shared vibrational and spin–orbit terms. CCSD(T) is in a triple-zeta basis, with MP2's correction to quadruple zeta. A member may never have been made. The check that follows covers only the members that are marked as within it. On 36 measured main-group bond enthalpies (nearly all to H, halogens or alkyls, and none of them to Ga or In), ωB97M-V is off by a mean of 10 kJ/mol (3.1%), and passes the marks that were set beforehand."], "members": [{"member": "Al(allyl)3 (Z = allyl, allyl)", "note": "The DFT code warned of allyl in CCSD(T) (reference not lowest), so that method's value is less sure.", "ωB97M-V": 276.1, "PBE0-D3(BJ)": 248.0, "r²SCAN-D4": 228.7, "ωB97M(2)": 274.2, "CCSD(T)": 265.8}, {"member": "Al(allyl)Me2 (Z = Me)", "note": "The DFT code warned of allyl in CCSD(T) (reference not lowest), so that method's value is less sure.", "ωB97M-V": 298.2, "PBE0-D3(BJ)": 275.4, "r²SCAN-D4": 265.5, "ωB97M(2)": 293.5, "CCSD(T)": 285.5}, {"member": "Al(allyl)Cl2 (Z = Cl)", "note": "The DFT code warned of allyl in CCSD(T) (reference not lowest), so that method's value is less sure.", "ωB97M-V": 287.1, "PBE0-D3(BJ)": 264.8, "r²SCAN-D4": 251.0, "ωB97M(2)": 282.7, "CCSD(T)": 277.8}], "agreement": {"margin": 4.0, "all methods": {"on_each_member's_sign": {"agree": 3, "disagree": 0}, "on_each_pair's_order": {"agree": 3, "disagree": 0}}, "PBE0-D3(BJ) against ωB97M-V": {"on_each_member's_sign": {"agree": 3, "disagree": 0}, "on_each_pair's_order": {"agree": 3, "disagree": 0}, "mean_difference": -24.4, "mean_absolute_difference_as_percent_of_the_mean_size": 8.5, "mean_absolute_difference_in_changes_between_members_as_percent_of_their_mean_size": 26.2}, "r²SCAN-D4 against ωB97M-V": {"on_each_member's_sign": {"agree": 3, "disagree": 0}, "on_each_pair's_order": {"agree": 3, "disagree": 0}, "mean_difference": -38.7, "mean_absolute_difference_as_percent_of_the_mean_size": 13.5, "mean_absolute_difference_in_changes_between_members_as_percent_of_their_mean_size": 66.5}, "ωB97M(2) against ωB97M-V": {"on_each_member's_sign": {"agree": 3, "disagree": 0}, "on_each_pair's_order": {"agree": 3, "disagree": 0}, "mean_difference": -3.67, "mean_absolute_difference_as_percent_of_the_mean_size": 1.3, "mean_absolute_difference_in_changes_between_members_as_percent_of_their_mean_size": 12.7}, "CCSD(T) against ωB97M-V": {"on_each_member's_sign": {"agree": 3, "disagree": 0}, "on_each_pair's_order": {"agree": 3, "disagree": 0}, "mean_difference": -10.8, "mean_absolute_difference_as_percent_of_the_mean_size": 3.7, "mean_absolute_difference_in_changes_between_members_as_percent_of_their_mean_size": 15.4}}}]}